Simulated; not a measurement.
{"material": "amorphous As₉S₈₅Se₆", "family": "infrared chalcogenide glasses", "design": {"base": "S", "second": "Se", "second_percent": 6, "third": "As", "third_percent": 9, "fourth": null, "fourth_percent": 0}, "nominal_atomic_percent": {"As": 9.0, "S": 85.0, "Se": 6.0}, "method": "One cell of this glass, which learned potentials quenched from the melt and DFT then relaxed. One cell's values scatter about the glass's. The melts were cooled under a load, which was chosen to bring six trial glasses near their measured densities. So fast a quench leaves more disorder than a real glass has, and the composition may really crystallise or unmix. VASP then calculated the cells in r²SCAN+rVV10 at one k-point, without spin. A cell counts as relaxed if no force is over 0.15 eV/Å. A learned potential proposes how the ions follow a strain or a field, and directions in which it slides are pinned. That can leave one cell's modulus a fifth too high. The moduli are Voigt's averages, an upper bound. Neighbours are counted within 0.4 Å of the sum of their covalent radii but not across four-membered rings, and their means are over the atoms. The mean bond length averages each kind of bond's median. The formation energy is from the elements' crystals and molecules, whose runs had their own cutoff and k-meshes, with no correction. The electrons' responses are plain r²SCAN's. The spectrum is of independent electrons on a finer mesh, with the empty bands raised by HSE06's shift. Tauc's line is fitted where α is 100,000 to 400,000 per cm. The index is at 1550 nm, from that spectrum alone. The index leaves out the defects' absorption, below the Tauc gap or under 0.25 eV in r²SCAN. A nearly gapless cell's index can be a fifth from the others'.", "check_against_measurements": {"summary": "Against measurements on chalcogenide films and glasses, this method's mean error, and its root-mean-square error in a change, were: density 3% low and 4% (32 cases, and 1 with no value); Young's modulus 14% low and 20% (32 cases); index 7% high and 11% (18 cases); dielectric constant κ 4% high and 24% (8 cases, and 2 with no value); Tauc gap 22% low and 29% (27 cases). Over amorphous materials of all sorts, they were 1% high and 2% for 50 bond lengths, and 1% high and 13% for 53 coordination numbers. Between like materials the Tauc gap did no better than predicting no change. There were too few cases to judge dielectric constant κ. No formation energy or thermal conductivity was compared.", "properties": {"density": {"bar": "met", "least_change_taken_as_resolved": "10%"}, "Young's modulus": {"bar": "missed, with an error in a change of 20%, against a bar of 13% and 44% for predicting no change", "least_change_taken_as_resolved": "22%"}, "refractive index": {"bar": "missed, with an error in a change of 11%, against a bar of 3.5% and 22% for predicting no change", "least_change_taken_as_resolved": "13%"}, "mean bond length": {"bar": "missed, with an error in a change of 2.7% among films, against a bar of 2% and 22% for predicting no change", "least_change_taken_as_resolved": "4%"}, "mean coordination number": {"bar": "missed, with an error in a change of 13% (15% among films), against a bar of 10% and 69% for predicting no change", "least_change_taken_as_resolved": "17%"}}, "failed": {"Tauc gap, between like materials": "an error in a change of 29%, against a bar of 9% and 24% for predicting no change"}}, "atoms_in_the_cell": {"As": 10, "S": 88, "Se": 6}, "density_g_per_cm3": 2.286, "youngs_modulus_gpa": 11.06, "mean_coordination": 2.096, "mean_bond_length_angstrom": 2.137, "formation_energy_ev_per_atom": 0.057, "static_dielectric_constant": 5.156, "refractive_index": 2.129, "tauc_gap_ev": 2.201, "bulk_modulus_gpa": 7.092, "shear_modulus_gpa": 4.459, "electronic_dielectric_constant": 4.678, "hse06_gap_between_levels_at_gamma_ev": 2.611, "failures": [], "structure_from_the_learned_potential": {"cubic_cell_side_angstrom": 13.999, "positions_angstrom": {"As": [[12.367, 7.107, 0.633], [2.082, 10.649, 11.901], [13.56, 10.229, 0.066], [5.252, 11.783, 10.151], [4.928, 2.075, 11.51], [1.071, 3.812, 0.675], [13.383, 11.472, 5.715], [0.792, 9.804, 8.629], [6.839, 2.106, 4.825], [4.119, 10.635, 3.812]], "S": [[10.046, 12.721, 10.337], [6.714, 12.766, 3.871], [3.301, 2.16, 13.084], [11.859, 3.505, 5.444], [10.587, 9.82, 8.794], [2.188, 12.63, 6.84], [7.119, 1.621, 0.222], [8.305, 13.545, 9.65], [12.793, 13.087, 4.2], [13.175, 2.561, 0.345], [9.671, 12.158, 13.54], [6.243, 6.137, 3.814], [4.448, 0.717, 2.989], [11.128, 6.057, 12.93], [12.932, 12.069, 1.262], [12.069, 12.341, 7.422], [0.369, 5.017, 2.485], [12.646, 1.577, 10.613], [2.052, 6.156, 2.83], [4.039, 9.478, 1.864], [13.626, 6.39, 7.504], [11.641, 8.399, 5.779], [12.117, 9.962, 4.552], [8.944, 9.334, 2.553], [11.959, 1.582, 6.088], [4.959, 4.09, 7.449], [2.626, 8.691, 7.954], [0.062, 0.841, 13.596], [3.685, 8.589, 4.845], [9.906, 3.479, 10.164], [11.012, 6.578, 2.392], [7.177, 6.224, 13.088], [11.603, 9.208, 0.589], [8.696, 4.542, 7.313], [2.012, 8.52, 5.938], [5.946, 4.026, 9.192], [6.629, 2.961, 12.691], [1.46, 2.559, 9.015], [3.64, 9.014, 11.41], [6.83, 9.776, 5.082], [8.365, 7.914, 13.009], [4.135, 12.014, 7.13], [2.266, 13.22, 4.887], [12.655, 9.153, 11.147], [0.443, 13.482, 1.084], [9.745, 10.716, 10.501], [10.021, 1.372, 12.791], [9.12, 2.576, 6.795], [3.059, 5.233, 4.395], [7.562, 5.469, 0.928], [4.972, 6.231, 6.982], [7.17, 9.053, 10.091], [8.58, 8.855, 4.479], [9.048, 2.208, 0.398], [5.962, 7.448, 9.812], [8.641, 12.27, 1.309], [7.369, 1.549, 6.971], [4.765, 1.258, 4.951], [11.112, 4.506, 2.097], [1.763, 11.48, 9.843], [4.99, 13.302, 8.464], [5.42, 12.231, 0.72], [11.089, 1.938, 9.362], [9.989, 7.371, 11.9], [3.168, 2.141, 2.201], [4.858, 4.574, 3.703], [3.497, 7.794, 13.075], [13.567, 0.727, 5.121], [7.177, 11.712, 5.65], [10.979, 13.746, 13.583], [1.551, 7.322, 13.543], [10.208, 12.349, 6.711], [6.327, 6.874, 1.95], [4.585, 4.206, 10.73], [1.376, 5.42, 7.366], [3.469, 12.623, 0.449], [6.581, 10.536, 8.811], [9.758, 11.255, 2.678], [0.413, 8.417, 10.404], [10.126, 4.932, 8.759], [6.598, 6.934, 7.862], [0.916, 3.383, 7.231], [12.903, 10.987, 12.005], [7.951, 0.35, 3.772], [9.501, 10.356, 7.234], [5.643, 10.143, 0.792], [0.042, 3.089, 10.415], [4.175, 3.123, 0.727]], "Se": [[0.857, 5.376, 12.753], [3.074, 12.856, 12.282], [1.887, 11.49, 3.585], [12.867, 6.628, 5.342], [10.2, 3.677, 3.882], [6.877, 13.186, 11.311]]}}, "structure_relaxed_by_dft": {"cubic_cell_side_angstrom": 14.323, "positions_angstrom": {"As": [[12.659, 7.317, 0.558], [2.214, 10.733, 12.217], [13.919, 10.472, 0.098], [5.52, 11.94, 10.318], [5.47, 2.424, 11.998], [1.25, 3.713, 0.37], [13.522, 11.956, 5.88], [0.873, 10.035, 8.925], [7.019, 1.919, 4.855], [4.049, 10.852, 4.039]], "S": [[10.264, 13.018, 10.528], [6.85, 12.861, 3.888], [3.91, 1.916, 13.565], [12.134, 3.688, 5.429], [10.919, 10.149, 8.957], [2.243, 12.722, 7.137], [7.646, 2.361, 0.419], [8.507, 13.805, 9.821], [13.074, 13.515, 4.239], [13.649, 2.451, 0.163], [9.904, 12.248, 13.892], [6.315, 6.06, 4.085], [4.501, 0.507, 3.152], [11.115, 6.491, 13.285], [13.318, 12.356, 1.263], [12.002, 12.766, 7.419], [0.561, 4.953, 2.162], [12.854, 1.638, 10.702], [2.202, 6.115, 2.604], [4.007, 9.849, 1.978], [13.843, 6.61, 7.561], [11.907, 8.684, 5.78], [12.441, 10.33, 4.669], [9.384, 9.5, 2.722], [12.186, 1.774, 6.097], [5.058, 4.134, 7.835], [2.614, 8.833, 8.15], [0.166, 0.697, 13.787], [3.565, 8.754, 4.976], [9.924, 3.217, 10.327], [11.505, 6.742, 2.446], [7.317, 7.107, 13.74], [11.994, 9.451, 0.724], [8.807, 4.681, 7.598], [1.952, 8.703, 6.149], [6.08, 4.286, 9.557], [6.845, 3.649, 13.346], [1.32, 2.845, 9.214], [3.768, 9.041, 11.865], [6.952, 9.847, 5.007], [8.627, 8.694, 13.613], [4.202, 12.113, 7.35], [2.245, 13.459, 5.236], [13.027, 9.372, 11.417], [0.537, 13.707, 1.022], [10.056, 11.005, 10.681], [10.148, 1.105, 12.914], [9.27, 2.837, 6.82], [3.079, 5.313, 4.293], [7.777, 6.194, 1.156], [4.654, 6.18, 7.32], [7.425, 9.154, 9.974], [8.849, 9.098, 4.626], [9.654, 2.455, 0.049], [5.991, 7.789, 9.7], [8.839, 12.353, 1.317], [7.622, 1.633, 7.037], [4.95, 1.043, 5.08], [11.471, 4.673, 2.078], [1.988, 11.615, 10.165], [5.122, 13.433, 8.615], [5.619, 12.44, 0.715], [11.284, 1.902, 9.433], [10.147, 8.018, 12.397], [3.317, 2.007, 2.339], [4.915, 4.54, 3.816], [3.439, 7.951, 13.58], [13.801, 0.817, 5.233], [7.145, 11.751, 5.673], [11.132, 13.889, 13.849], [1.474, 7.355, 13.795], [10.175, 12.462, 6.699], [6.38, 7.182, 2.431], [4.749, 4.425, 11.15], [1.256, 5.598, 7.387], [3.682, 12.824, 0.473], [6.931, 10.867, 8.933], [10.012, 11.488, 2.747], [0.482, 8.64, 10.687], [10.137, 4.882, 9.206], [6.328, 7.18, 7.67], [0.814, 3.574, 7.372], [13.257, 11.181, 12.336], [8.114, 0.094, 3.89], [9.728, 10.432, 7.408], [5.763, 10.332, 1.137], [14.143, 3.239, 10.56], [4.435, 3.019, 0.967]], "Se": [[0.959, 5.405, 12.86], [3.255, 12.911, 12.618], [1.845, 11.771, 3.865], [13.103, 6.887, 5.403], [10.497, 3.916, 3.85], [7.047, 13.471, 11.444]]}}, "run_times": ["melt and quench on a learned NEP in LAMMPS, and an anneal on PET-MAD-S 1.6, 6 runs (97 to 104 atoms): 1,179 to 1,331 s each on 4 vCPUs (AMD EPYC).", "r²SCAN+rVV10 relaxation in VASP, 6 runs (97 to 104 atoms): 332 to 5,881 s each on 16 vCPUs (AMD EPYC, Intel Xeon).", "r²SCAN response to a field in VASP, 2 runs (97 to 104 atoms): 1,241 to 2,090 s each on 16 vCPUs (AMD EPYC).", "r²SCAN+rVV10 force constants in VASP, 2 runs (97 to 104 atoms): 377 to 627 s each on 16 vCPUs (AMD EPYC, Intel Xeon).", "r²SCAN+rVV10 elastic constants in VASP, 5 runs (97 to 104 atoms): 644 to 7,009 s each on 16 vCPUs (AMD EPYC).", "HSE06 levels in VASP, 4 runs (97 to 104 atoms): 136 to 2,085 s each on 16 vCPUs (AMD EPYC).", "r²SCAN optical spectrum in VASP, 4 runs (97 to 104 atoms): 467 to 1,344 s each on 16 vCPUs (AMD EPYC, Intel Xeon).", "r²SCAN response to a field in VASP, with no result, 2 runs: 79 to 242 s each on 16 vCPUs (AMD EPYC, Intel Xeon).", "r²SCAN+rVV10 elastic constants in VASP, with no result: 263 s on 16 vCPUs (AMD EPYC)."]}